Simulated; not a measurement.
{"formula": "Hf2ZrCoCu2Al3", "space_group": "Amm2", "property": "relaxed structure and formation energy", "method": {"name": "r²SCAN", "program": "dft", "known_error": "On alloys and other crystals with few anions or none in our tests, it missed measured formation enthalpies by 0.05 eV per atom and volumes by 1.5% on average. Its competing phases and elements may have used one too. Put on one zero, their energies agreed within 0.13 meV per atom in nine of ten, but about one magnetic run in fifty ended in another state."}, "notes": ["A learned potential took the relaxation's first steps, and DFT finished it. No distortion of lower symmetry was looked for, except any that an order of spins or orbitals brings, so the crystal may be unstable against one.", "The values with spin–orbit coupling rest on a further run, with no atom moved. All the others leave it out.", "The hull is built from a list of measured and predicted phases of these elements, in the same method. Most of those were relaxed by a learned potential and then loosely by DFT, which in a few left the potential's cell as it was.", "In our tests the cohesive energies of 22 transition metals missed by 0.4 eV per atom on average, and a compound carries its elements' errors in proportion.", "The states at the Fermi level are averaged over about 0.1 eV.", "A label such as Al1 counts that element's sites, in the structure's order.", "Our list of phases has no other structure of this formula, so none was compared.", "r²SCAN puts the magnetic metals Cr, Fe and Co too low in energy beside many of their compounds, so one that has been made can seem unstable, most of all where that element is among its competing phases. In our tests, the formation energies of CoSb, Co₂P, Zr₂Co, HfCo₂, FeGe, FeSi and Cr₃Si lay about 0.1 to 0.2 eV per atom above measured ones, but those of Pt's alloys with Cr or Fe (CrPt₃, FePt, FePt₃ and Fe₃Pt) lay about as far below."], "values": {"formation_energy_eV_per_atom": -0.49, "energy_above_hull_meV_per_atom": 2, "cohesive_energy_eV_per_atom": 5.12, "band_gap_eV": 0.0, "states_at_fermi_level_per_eV_per_atom": 0.63, "unenhanced_sommerfeld_coefficient_mJ_per_K2_per_mol_of_atoms": 1.48, "density_g_per_cm3": 8.28, "volume_Å3_per_atom": 15.93, "magnetic_order": "none", "formation_energy_with_spin_orbit_eV_per_atom": -0.491, "band_gap_with_spin_orbit_eV": 0.0, "states_at_fermi_level_with_spin_orbit_per_eV_per_atom": 0.64, "dimensions_of_bonding": 3, "is_polar": true, "nearest_neighbours_Å": {"Cu–Al": 2.48, "Co–Al": 2.52, "Hf–Co": 2.6, "Zr–Co": 2.64}, "neighbours": {"Hf": "1 Co at 2.60 Å, 4 Cu at 2.79 Å, 6 Al (4 at 3.03 and 2 at 3.04 Å), 2 Hf at 3.37 Å and 2 Zr at 3.37 and 3.39 Å", "Zr": "1 Co at 2.64 Å, 4 Cu at 2.81 Å, 6 Al (2 at 3.01 and 4 at 3.03 Å) and 4 Hf (2 at 3.37 and 2 at 3.39 Å)", "Co": "6 Al (2 at 2.52 and 4 at 2.55 Å), 2 Hf at 2.60 Å and 1 Zr at 2.64 Å", "Cu": "3 Al (1 at 2.48, 1 at 2.49 and 1 at 2.50 Å), 4 Hf at 2.79 Å and 2 Zr at 2.81 Å", "Al1": "2 Cu at 2.50 Å, 2 Co at 2.52 Å, 2 Al at 2.68 Å, 2 Zr at 3.01 Å and 4 Hf at 3.04 Å", "Al2": "2 Cu at 2.48 and 2.49 Å, 2 Co at 2.55 Å, 2 Al at 2.68 and 2.69 Å, 4 Hf at 3.03 Å and 2 Zr at 3.03 Å"}, "shortest_distances_of_other_pairs_Å": {"Cu–Cu": 3.68}, "lowest_mixture_of_other_formulas": [{"formula": "Hf3CoCu2Al3", "space_group": "P-62m", "share_of_atoms": 0.571, "formation_energy_eV_per_atom": -0.483, "structure_is_by_analogy": true}, {"formula": "ZrCuAl", "space_group": "P-62m", "share_of_atoms": 0.238, "formation_energy_eV_per_atom": -0.475, "structure_is_from": "Alexandria"}, {"formula": "Zr2CuAl3", "space_group": "R-3m", "share_of_atoms": 0.095, "formation_energy_eV_per_atom": -0.569, "structure_is_by_analogy": true}, {"formula": "Co2HfAl", "space_group": "Fm-3m", "share_of_atoms": 0.064, "formation_energy_eV_per_atom": -0.554, "structure_is_from": "the Materials Project"}, {"formula": "HfCo", "space_group": "Pm-3m", "share_of_atoms": 0.032, "formation_energy_eV_per_atom": -0.412, "structure_is_from": "the Materials Project"}], "energy_above_that_mixture_meV_per_atom": 2}, "structure": {"cell": {"a": 4.012, "b": 11.172, "c": 6.398}, "sites": [["Hf", "4d", 0, 0.2032, 0], ["Zr", "2a", 0, 0, 0.3894], ["Co", "2a", 0, 0, 0.8017], ["Cu", "4e", 0.5, 0.1685, 0.2963], ["Al", "2b", 0.5, 0, 0.0391], ["Al", "4e", 0.5, 0.1205, 0.6764]], "relaxed_in": "r²SCAN", "before_relaxation": {"source": "a calculated one from the Open Quantum Materials Database", "space_group": "Amm2", "cell": {"a": 4.017, "b": 11.21, "c": 6.411}, "sites": [["Hf", "4d", 0, 0.2033, 0], ["Zr", "2a", 0, 0, 0.3888], ["Co", "2a", 0, 0, 0.8032], ["Cu", "4e", 0.5, 0.169, 0.2959], ["Al", "2b", 0.5, 0, 0.0395], ["Al", "4e", 0.5, 0.12, 0.6761]]}}, "notes_on_the_results": {"notes": ["The formation energy is relative to hcp Hf, ω-Zr (lower in r²SCAN than its usual form), ferromagnetic fcc Co (lower in r²SCAN than its usual form), fcc Cu and fcc Al.", "No lower state came from starting with parallel or opposed spins. The first, coarse run had moments, which died in the relaxation."]}, "run_times": {"relaxation_and_ground_state": ["The learned potential PET-OMat, first guess at the structure, which DFT may not use (9 atoms): 10 s on 4 vCPUs (AMD EPYC).", "r²SCAN single point, 8 runs (9 atoms): from 17 s (252 k-points, light settings) to 47 s (252 k-points, spin-polarised, light settings) on 4 vCPUs (AMD EPYC), summing to 4.1 min.", "r²SCAN single point, 5 runs (18 atoms, spin-polarised, light settings): from 28 s (144 k-points) to 48 s (162 k-points) on 16 vCPUs (AMD EPYC), summing to 2.9 min.", "r²SCAN relaxation, 2 runs (9 atoms, 288 k-points, spin-polarised, 6 steps): 28 to 31 s each on 16 vCPUs (AMD EPYC).", "r²SCAN single point with band energies (9 atoms, 288 k-points, bands at 265 k-points): 20 s on 16 vCPUs (AMD EPYC).", "r²SCAN single point with density of states (9 atoms, 175 k-points, 1,400-point k-mesh for the density of states): 12 s on 16 vCPUs (AMD EPYC).", "r²SCAN+SOC single point with density of states (9 atoms, 175 k-points, 1,400-point k-mesh for the density of states): 56 s on 16 vCPUs (AMD EPYC).", "Together these used 1.7 vCPU-hours."]}}